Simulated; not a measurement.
{"formula": "K3Cd2Cl7", "space_group": "I4/mmm", "property": "relaxed structure and formation energy", "method": {"name": "r²SCAN+rVV10", "program": "dft"}, "notes": ["A learned potential took the relaxation's first steps, and DFT finished it. No distortion of lower symmetry was looked for, except any that an order of spins or orbitals brings, so the crystal may be unstable against one.", "The hull is built from a list of measured and predicted phases of these elements, in the same method. Most of those were relaxed by a learned potential and then loosely by DFT, which in a few left the potential's cell as it was.", "A label such as K1 counts that element's sites, in the structure's order.", "The formation energy is relative to bcc K, hcp Cd and Cl₂ molecules.", "Our list of phases has no other structure of this formula, so none was compared.", "The gap of a halide in r²SCAN+rVV10 is typically 25 to 35% too narrow, by our tests."], "values": {"formation_energy_eV_per_atom": -1.85, "energy_above_hull_meV_per_atom": 49, "cohesive_energy_eV_per_atom": 3.07, "band_gap_eV": 3.25, "gap_is_direct": false, "least_direct_gap_eV": 3.73, "density_g_per_cm3": 2.88, "volume_Å3_per_atom": 28.33, "magnetic_order": "none", "dimensions_of_bonding": 3, "is_polar": false, "nearest_neighbours_Å": {"Cd–Cl": 2.54, "K–Cl": 3.04}, "neighbours": {"K1": "12 Cl (8 at 3.57 and 4 at 3.65 Å) [KCl₁₂ cuboctahedron]", "K2": "9 Cl (1 at 3.04, 4 at 3.33 and 4 at 3.70 Å)", "Cd": "6 Cl (1 at 2.54, 4 at 2.58 and 1 at 2.62 Å) [CdCl₆ octahedron, angles 87 to 93°]", "Cl1": "2 Cd at 2.62 Å (180° apart) and 4 K at 3.65 Å", "Cl2": "1 Cd at 2.54 Å and 5 K (1 at 3.04 and 4 at 3.70 Å)", "Cl3": "2 Cd at 2.58 Å (173° apart) and 4 K (2 at 3.33 and 2 at 3.57 Å)"}, "lowest_mixture_of_other_formulas": [{"formula": "KCdCl3", "space_group": "Pnma", "share_of_atoms": 0.694, "formation_energy_eV_per_atom": -1.818, "structure_is_from": "the Materials Project"}, {"formula": "K4CdCl6", "space_group": "R-3c", "share_of_atoms": 0.306, "formation_energy_eV_per_atom": -2.081, "structure_is_from": "the Materials Project"}], "energy_above_that_mixture_meV_per_atom": 49}, "structure": {"cell": {"a": 5.159, "c": 25.542}, "sites": [["K", "2a", 0, 0, 0], ["K", "4e", 0, 0, 0.1789], ["Cd", "4e", 0, 0, 0.3973], ["Cl", "2b", 0, 0, 0.5], ["Cl", "4e", 0, 0, 0.2979], ["Cl", "8g", 0, 0.5, 0.0966]], "relaxed_in": "r²SCAN+rVV10", "before_relaxation": {"source": "a calculated one from the Alexandria database", "space_group": "I4/mmm", "cell": {"a": 5.275, "c": 25.922}, "sites": [["K", "2a", 0, 0, 0], ["K", "4e", 0, 0, 0.1794], ["Cd", "4e", 0, 0, 0.3976], ["Cl", "2b", 0, 0, 0.5], ["Cl", "4e", 0, 0, 0.2989], ["Cl", "8g", 0, 0.5, 0.0972]]}}, "notes_on_the_results": {"notes": ["Through its 6 Cl, Cd shares corners with 5 Cd (Cd–Cl–Cd 173 to 180°). That count leaves out K.", "The relaxed crystal is itself among the listed phases, one from Alexandria.", "No moments survive from a start with parallel spins.", "The band gap is indirect, from the zone-boundary point k = (0.5, 0, 0.5) to Γ. The least direct gap lies at Γ. Here k is in the reciprocal axes of the conventional cell."], "on_the_method": {"known_error": "On compounds with a large volume per atom in our tests, it missed measured formation enthalpies by 0.06 eV per atom and volumes by 1.7% on average. Its competing phases and elements may have used any of our builds. Put on one zero, their energies agreed within 0.13 meV per atom in nine of ten, but about one magnetic run in fifty ended in another state."}}, "run_times": {"relaxation_and_ground_state": ["The learned potential PET-MAD, first guess at the structure, which DFT may not use (12 atoms): 6 s on 4 vCPUs (AMD EPYC).", "r²SCAN+rVV10 single point (12 atoms, 25 k-points, spin-polarised): 12 s on 4 vCPUs (Intel Xeon).", "r²SCAN+rVV10 relaxation (12 atoms, 25 k-points, 6 steps): 21 s on 4 vCPUs (Intel Xeon).", "r²SCAN+rVV10 relaxation (12 atoms, 100 k-points, 2 steps): 5 s on 16 vCPUs (Intel Xeon).", "r²SCAN+rVV10 single point with band energies, 3 runs (12 atoms, 25 k-points): from 22 s (bands at 24 k-points) to 25 s (bands at 32 k-points) on 4 vCPUs (Intel Xeon), summing to 69 s.", "Together these used 8.5 vCPU-minutes."]}}